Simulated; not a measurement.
{"series": "Ions by the loss of Me from BMe(OH)ₙ, in the gas", "what_changes": "the number of OH ligands, n", "about": "These values are gathered from the members' own records, and the series may have further members that aren't given here. A pair of members is compared in the methods that have both. The methods disagree on it if two put it in opposite orders, each by more than any stated margin, and it's otherwise too close to tell if one is within that margin. Signs are counted likewise. A percentage is null where the mean size is within the margin. Agreement between methods doesn't show that they're right.", "quantities": [{"quantity": "the threshold at 0 K of dissociative attachment, with the electron on what is lost, in eV", "methods_and_checks": ["A threshold is the least energy that an electron has to bring for the parts at rest, with no barrier or resonance calculated, and a negative one means that the step gives out energy. Single points in PySCF, in a triple-zeta basis with diffuse functions (quadruple zeta for CCSD(T)), on ωB97X-D3(BJ) structures, with a shared spin–orbit shift and, unless the value is vertical, zero-point energy. A member may never have been made. Each ion has the lowest form that any start reached. Other isomers weren't searched for, and may lie lower. Thresholds of attachment aren't checked against measurements."], "members": [{"member": "e⁻ + BMe → B + CH3⁻", "ωB97M-V": 4.0, "PBE0-D3(BJ)": 3.99, "r²SCAN-D4": 3.86, "B2GP-PLYP-D3(BJ)": 3.88, "CCSD(T)": 3.83}, {"member": "e⁻ + BMe(OH) → B(OH) + CH3⁻", "ωB97M-V": 2.22, "PBE0-D3(BJ)": 2.69, "r²SCAN-D4": 2.69, "B2GP-PLYP-D3(BJ)": 2.45, "CCSD(T)": 2.2}, {"member": "e⁻ + BMe(OH)2 → B(OH)2 + CH3⁻", "ωB97M-V": 4.51, "PBE0-D3(BJ)": 4.44, "r²SCAN-D4": 4.28, "B2GP-PLYP-D3(BJ)": 4.45, "CCSD(T)": 4.42}], "agreement": {"margin": 0.05, "all methods": {"on_each_member's_sign": {"agree": 3, "disagree": 0}, "on_each_pair's_order": {"agree": 3, "disagree": 0}}, "PBE0-D3(BJ) against ωB97M-V": {"on_each_member's_sign": {"agree": 3, "disagree": 0}, "on_each_pair's_order": {"agree": 3, "disagree": 0}, "mean_difference": 0.13, "mean_absolute_difference_as_percent_of_the_mean_size": 5.1, "mean_absolute_difference_in_changes_between_members_as_percent_of_their_mean_size": 23.6}, "r²SCAN-D4 against ωB97M-V": {"on_each_member's_sign": {"agree": 3, "disagree": 0}, "on_each_pair's_order": {"agree": 3, "disagree": 0}, "mean_difference": 0.0333, "mean_absolute_difference_as_percent_of_the_mean_size": 7.8, "mean_absolute_difference_in_changes_between_members_as_percent_of_their_mean_size": 30.6}, "B2GP-PLYP-D3(BJ) against ωB97M-V": {"on_each_member's_sign": {"agree": 3, "disagree": 0}, "on_each_pair's_order": {"agree": 3, "disagree": 0}, "mean_difference": 0.0167, "mean_absolute_difference_as_percent_of_the_mean_size": 3.8, "mean_absolute_difference_in_changes_between_members_as_percent_of_their_mean_size": 15.3}, "CCSD(T) against ωB97M-V": {"on_each_member's_sign": {"agree": 3, "disagree": 0}, "on_each_pair's_order": {"agree": 3, "disagree": 0}, "mean_difference": -0.0933, "mean_absolute_difference_as_percent_of_the_mean_size": 2.6, "mean_absolute_difference_in_changes_between_members_as_percent_of_their_mean_size": 6.6}}}, {"quantity": "the threshold at 0 K of dissociative ionisation, in eV", "methods_and_checks": ["A threshold is the least energy that an electron has to bring for the parts at rest, with no barrier or resonance calculated, and a negative one means that the step gives out energy. Single points in PySCF, in a triple-zeta basis with diffuse functions (quadruple zeta for CCSD(T)), on ωB97X-D3(BJ) structures, with a shared spin–orbit shift and, unless the value is vertical, zero-point energy. A member may never have been made. Each ion has the lowest form that any start reached. Other isomers weren't searched for, and may lie lower. The check that follows covers only the members that are marked as within it. On 16 measured thresholds of dissociative ionisation (of halomethanes, three hydrides and three carbonyls), ωB97M-V is off by a mean of 0.25 eV (2.1%), which passes the limit of 3% that was set beforehand, as do its trends."], "members": [{"member": "e⁻ + BMe → B⁺ + CH3 + 2 e⁻", "ωB97M-V": 12.3, "PBE0-D3(BJ)": 12.56, "r²SCAN-D4": 12.49, "B2GP-PLYP-D3(BJ)": 12.3, "CCSD(T)": 12.12}, {"member": "e⁻ + BMe(OH) → B(OH)⁺ + CH3 + 2 e⁻", "ωB97M-V": 12.01, "PBE0-D3(BJ)": 12.1, "r²SCAN-D4": 11.91, "B2GP-PLYP-D3(BJ)": 11.93, "CCSD(T)": 12.01}, {"member": "e⁻ + BMe(OH)2 → B(OH)2⁺ + CH3 + 2 e⁻", "ωB97M-V": 11.2, "PBE0-D3(BJ)": 11.22, "r²SCAN-D4": 11.06, "B2GP-PLYP-D3(BJ)": 11.14, "CCSD(T)": 11.29}], "agreement": {"margin": 0.05, "all methods": {"on_each_member's_sign": {"agree": 3, "disagree": 0}, "on_each_pair's_order": {"agree": 3, "disagree": 0}}, "PBE0-D3(BJ) against ωB97M-V": {"on_each_member's_sign": {"agree": 3, "disagree": 0}, "on_each_pair's_order": {"agree": 3, "disagree": 0}, "mean_difference": 0.123, "mean_absolute_difference_as_percent_of_the_mean_size": 1.0, "mean_absolute_difference_in_changes_between_members_as_percent_of_their_mean_size": 21.8}, "r²SCAN-D4 against ωB97M-V": {"on_each_member's_sign": {"agree": 3, "disagree": 0}, "on_each_pair's_order": {"agree": 3, "disagree": 0}, "mean_difference": -0.0167, "mean_absolute_difference_as_percent_of_the_mean_size": 1.2, "mean_absolute_difference_in_changes_between_members_as_percent_of_their_mean_size": 30.0}, "B2GP-PLYP-D3(BJ) against ωB97M-V": {"on_each_member's_sign": {"agree": 3, "disagree": 0}, "on_each_pair's_order": {"agree": 3, "disagree": 0}, "mean_difference": -0.0467, "mean_absolute_difference_as_percent_of_the_mean_size": 0.4, "mean_absolute_difference_in_changes_between_members_as_percent_of_their_mean_size": 7.3}, "CCSD(T) against ωB97M-V": {"on_each_member's_sign": {"agree": 3, "disagree": 0}, "on_each_pair's_order": {"agree": 3, "disagree": 0}, "mean_difference": -0.03, "mean_absolute_difference_as_percent_of_the_mean_size": 0.8, "mean_absolute_difference_in_changes_between_members_as_percent_of_their_mean_size": 24.5}}}, {"quantity": "the threshold at 0 K of dissociative attachment, with the electron on what remains, in eV", "methods_and_checks": ["A threshold is the least energy that an electron has to bring for the parts at rest, with no barrier or resonance calculated, and a negative one means that the step gives out energy. Single points in PySCF, in a triple-zeta basis with diffuse functions (quadruple zeta for CCSD(T)), on ωB97X-D3(BJ) structures, with a shared spin–orbit shift and, unless the value is vertical, zero-point energy. A member may never have been made. Each ion has the lowest form that any start reached. Other isomers weren't searched for, and may lie lower. Thresholds of attachment aren't checked against measurements."], "members": [{"member": "e⁻ + BMe → B⁻ + CH3", "ωB97M-V": 3.73, "PBE0-D3(BJ)": 3.45, "r²SCAN-D4": 3.15, "B2GP-PLYP-D3(BJ)": 3.61, "CCSD(T)": 3.63}, {"member": "e⁻ + BMe(OH)2 → B(OH)2⁻ + CH3", "ωB97M-V": 4.0, "PBE0-D3(BJ)": 4.04, "r²SCAN-D4": 3.87, "B2GP-PLYP-D3(BJ)": 4.0, "CCSD(T)": 3.91}], "agreement": {"margin": 0.05, "all methods": {"on_each_member's_sign": {"agree": 2, "disagree": 0}, "on_each_pair's_order": {"agree": 1, "disagree": 0}}, "PBE0-D3(BJ) against ωB97M-V": {"on_each_member's_sign": {"agree": 2, "disagree": 0}, "on_each_pair's_order": {"agree": 1, "disagree": 0}, "mean_difference": -0.12, "mean_absolute_difference_as_percent_of_the_mean_size": 4.1, "mean_absolute_difference_in_changes_between_members_as_percent_of_their_mean_size": 118.5}, "r²SCAN-D4 against ωB97M-V": {"on_each_member's_sign": {"agree": 2, "disagree": 0}, "on_each_pair's_order": {"agree": 1, "disagree": 0}, "mean_difference": -0.355, "mean_absolute_difference_as_percent_of_the_mean_size": 9.2, "mean_absolute_difference_in_changes_between_members_as_percent_of_their_mean_size": 166.7}, "B2GP-PLYP-D3(BJ) against ωB97M-V": {"on_each_member's_sign": {"agree": 2, "disagree": 0}, "on_each_pair's_order": {"agree": 1, "disagree": 0}, "mean_difference": -0.06, "mean_absolute_difference_as_percent_of_the_mean_size": 1.6, "mean_absolute_difference_in_changes_between_members_as_percent_of_their_mean_size": 44.4}, "CCSD(T) against ωB97M-V": {"on_each_member's_sign": {"agree": 2, "disagree": 0}, "on_each_pair's_order": {"agree": 1, "disagree": 0}, "mean_difference": -0.095, "mean_absolute_difference_as_percent_of_the_mean_size": 2.5, "mean_absolute_difference_in_changes_between_members_as_percent_of_their_mean_size": 3.7}}}]}